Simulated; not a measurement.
{"series": "On CuCl₂(001), one Cu atom takes one Me₂amd after another", "what_changes": "their number", "about": "These values are gathered from the members' own records, and the series may have further members that aren't given here. A pair of members is compared in the methods that have both. The methods disagree on it if two put it in opposite orders, each by more than any stated margin, and it's otherwise too close to tell if one is within that margin. Signs are counted likewise. A percentage is null where the mean size is within the margin. Agreement between methods doesn't show that they're right.", "quantities": [{"quantity": "the energy to take up the last ligand from its acid, in eV", "methods_and_checks": ["A model of a step in thermal atomic layer etching. Materials and reagents are varied systematically, so this pair needn't be a known or workable etch. Each value is the energy of its equation's right side less the left, so a large positive one is a very unfavourable step. What isn't in square brackets is a gas. Each gas is the one written molecule, though some would condense or form dimers, as those of Al and Ga do strongly. Plane-wave PAW DFT, with no zero-point terms. Learned potentials proposed the structures, r²SCAN+rVV10 converged them, and any other method is a single point on those. RPBE has no dispersion term, so can put a state that dispersion binds, as it does a large adsorbed molecule, far too high. This sort missed our check against the temperatures at which chlorosilanes and TiCl₄ begin to etch fluoride powders, which tests only an order. Over 17 cases, the energy of an atom's whole removal from one flat face in r²SCAN+rVV10 put 28 of 38 like pairs (74%) in the measured order, where the mark was 75% and chance gives 50%. Those cases rest on seven slabs, and no other ligand or sort of surface was tested. With two or more ligands on the atom, one search alone can miss a far lower form. "], "members": [{"member": "1", "note": "[surface] + H(Me₂amd) → [Cu with 1 Me₂amd] + HCl. On the surface one Me₂amd is more a radical than an anion. Me₂amd is N,N'-dimethylacetamidinate. HSE06-D3(BJ), RPBE and rev-vdW-DF2 are less sure here. Its own record lists a doubt.", "r²SCAN+rVV10": 1.28, "HSE06-D3(BJ)": 1.46, "rev-vdW-DF2": 1.08}, {"member": "2", "note": "[Cu with 1 Me₂amd] + H(Me₂amd) → [Cu with 2 Me₂amd] + HCl. On the surface one Me₂amd is more a radical than an anion. On the surface CuC₈H₁₈N₄ is held as a cation, with a Bader charge of +0.9. With 2 Me₂amd, the Cu atom has moved 5.6 Å from its site, and is already partly removed. On the surface the Cu ion changes its valence. In the surface with 2 Me₂amd on its Cu atom and 2 Cl fewer, the gap has all but closed in r²SCAN+rVV10, and the methods can differ much over that. Me₂amd is N,N'-dimethylacetamidinate. By a learned potential, the surface with 2 Me₂amd on its Cu atom and 2 Cl fewer is metastable by about 1.3 eV. HSE06-D3(BJ), RPBE and rev-vdW-DF2 are less sure here. Its own record lists a doubt.", "r²SCAN+rVV10": 0.39, "HSE06-D3(BJ)": 1.08, "rev-vdW-DF2": -0.19, "RPBE": -0.03}]}, {"quantity": "the energy for the atom to leave with its ligands, in eV", "methods_and_checks": ["A model of a step in thermal atomic layer etching. Materials and reagents are varied systematically, so this pair needn't be a known or workable etch. Each value is the energy of its equation's right side less the left, so a large positive one is a very unfavourable step. What isn't in square brackets is a gas. Each gas is the one written molecule, though some would condense or form dimers, as those of Al and Ga do strongly. Plane-wave PAW DFT, with no zero-point terms. Learned potentials proposed the structures, r²SCAN+rVV10 converged them, and any other method is a single point on those. RPBE has no dispersion term, so can put a state that dispersion binds, as it does a large adsorbed molecule, far too high. This sort missed our check against the temperatures at which chlorosilanes and TiCl₄ begin to etch fluoride powders, which tests only an order. Over 17 cases, the energy of an atom's whole removal from one flat face in r²SCAN+rVV10 put 28 of 38 like pairs (74%) in the measured order, where the mark was 75% and chance gives 50%. Those cases rest on seven slabs, and no other ligand or sort of surface was tested. With two or more ligands on the atom, one search alone can miss a far lower form. "], "members": [{"member": "1", "note": "[Cu with 1 Me₂amd] → [vacancy] + CuCl(Me₂amd). On the surface one Me₂amd is more a radical than an anion. HSE06-D3(BJ), RPBE and rev-vdW-DF2 are less sure here. Its own record lists a doubt.", "r²SCAN+rVV10": 2.22, "HSE06-D3(BJ)": 2.19, "rev-vdW-DF2": 1.73, "RPBE": -0.28}, {"member": "2", "note": "[Cu with 2 Me₂amd] → [vacancy] + Cu(Me₂amd)₂. On the surface CuC₈H₁₈N₄ is held as a cation, with a Bader charge of +0.9. With 2 Me₂amd, the Cu atom has moved 5.6 Å from its site, and is already partly removed. On the surface the Cu ion changes its valence. In the surface with 2 Me₂amd on its Cu atom and 2 Cl fewer, the gap has all but closed in r²SCAN+rVV10, and the methods can differ much over that. By a learned potential, the surface with 2 Me₂amd on its Cu atom and 2 Cl fewer is metastable by about 1.3 eV. HSE06-D3(BJ), RPBE and rev-vdW-DF2 are less sure here. Its own record lists a doubt.", "r²SCAN+rVV10": 2.49, "HSE06-D3(BJ)": 1.7, "rev-vdW-DF2": 2.68, "RPBE": 0.66}], "agreement": {"margin": 0.03, "all methods but RPBE": {"on_each_member's_sign": {"agree": 2, "disagree": 0}, "on_each_pair's_order": {"agree": 0, "disagree": 1}}, "all methods": {"on_each_member's_sign": {"agree": 1, "disagree": 1}, "on_each_pair's_order": {"agree": 0, "disagree": 1}}, "HSE06-D3(BJ) against r²SCAN+rVV10": {"on_each_member's_sign": {"agree": 2, "disagree": 0}, "on_each_pair's_order": {"agree": 0, "disagree": 1}, "mean_difference": -0.41, "mean_absolute_difference_as_percent_of_the_mean_size": 17.4, "mean_absolute_difference_in_changes_between_members_as_percent_of_their_mean_size": 281.5}, "rev-vdW-DF2 against r²SCAN+rVV10": {"on_each_member's_sign": {"agree": 2, "disagree": 0}, "on_each_pair's_order": {"agree": 1, "disagree": 0}, "mean_difference": -0.15, "mean_absolute_difference_as_percent_of_the_mean_size": 14.4, "mean_absolute_difference_in_changes_between_members_as_percent_of_their_mean_size": 251.9}, "RPBE against r²SCAN+rVV10": {"on_each_member's_sign": {"agree": 1, "disagree": 1}, "on_each_pair's_order": {"agree": 1, "disagree": 0}, "mean_difference": -2.17, "mean_absolute_difference_as_percent_of_the_mean_size": 91.9, "mean_absolute_difference_in_changes_between_members_as_percent_of_their_mean_size": 248.1}}}, {"quantity": "the energy of the whole removal from this site, in eV", "methods_and_checks": ["A model of a step in thermal atomic layer etching. Materials and reagents are varied systematically, so this pair needn't be a known or workable etch. Each value is the energy of its equation's right side less the left, so a large positive one is a very unfavourable step. What isn't in square brackets is a gas. Each gas is the one written molecule, though some would condense or form dimers, as those of Al and Ga do strongly. Plane-wave PAW DFT, with no zero-point terms. Learned potentials proposed the structures, r²SCAN+rVV10 converged them, and any other method is a single point on those. RPBE has no dispersion term, so can put a state that dispersion binds, as it does a large adsorbed molecule, far too high. This sort missed our check against the temperatures at which chlorosilanes and TiCl₄ begin to etch fluoride powders, which tests only an order. Over 17 cases, the energy of an atom's whole removal from one flat face in r²SCAN+rVV10 put 28 of 38 like pairs (74%) in the measured order, where the mark was 75% and chance gives 50%. Those cases rest on seven slabs, and no other ligand or sort of surface was tested. With two or more ligands on the atom, one search alone can miss a far lower form. "], "members": [{"member": "1", "note": "[surface] + H(Me₂amd) → [vacancy] + CuCl(Me₂amd) + HCl. HSE06-D3(BJ), RPBE and rev-vdW-DF2 are less sure here. Its own record lists a doubt.", "r²SCAN+rVV10": 3.49, "HSE06-D3(BJ)": 3.65, "rev-vdW-DF2": 2.81, "RPBE": 1.41}, {"member": "2", "note": "[surface] + 2 H(Me₂amd) → [vacancy] + Cu(Me₂amd)₂ + 2 HCl. HSE06-D3(BJ), RPBE and rev-vdW-DF2 are less sure here. Its own record lists a doubt.", "r²SCAN+rVV10": 4.16, "HSE06-D3(BJ)": 4.24, "rev-vdW-DF2": 3.57, "RPBE": 2.32}], "agreement": {"margin": 0.03, "all methods but RPBE": {"on_each_member's_sign": {"agree": 2, "disagree": 0}, "on_each_pair's_order": {"agree": 1, "disagree": 0}}, "all methods": {"on_each_member's_sign": {"agree": 2, "disagree": 0}, "on_each_pair's_order": {"agree": 1, "disagree": 0}}, "HSE06-D3(BJ) against r²SCAN+rVV10": {"on_each_member's_sign": {"agree": 2, "disagree": 0}, "on_each_pair's_order": {"agree": 1, "disagree": 0}, "mean_difference": 0.12, "mean_absolute_difference_as_percent_of_the_mean_size": 3.1, "mean_absolute_difference_in_changes_between_members_as_percent_of_their_mean_size": 11.9}, "rev-vdW-DF2 against r²SCAN+rVV10": {"on_each_member's_sign": {"agree": 2, "disagree": 0}, "on_each_pair's_order": {"agree": 1, "disagree": 0}, "mean_difference": -0.635, "mean_absolute_difference_as_percent_of_the_mean_size": 16.6, "mean_absolute_difference_in_changes_between_members_as_percent_of_their_mean_size": 13.4}, "RPBE against r²SCAN+rVV10": {"on_each_member's_sign": {"agree": 2, "disagree": 0}, "on_each_pair's_order": {"agree": 1, "disagree": 0}, "mean_difference": -1.96, "mean_absolute_difference_as_percent_of_the_mean_size": 51.2, "mean_absolute_difference_in_changes_between_members_as_percent_of_their_mean_size": 35.8}}}, {"quantity": "the energy of the whole removal from the bulk crystal, in eV", "methods_and_checks": ["A model of a step in thermal atomic layer etching. Materials and reagents are varied systematically, so this pair needn't be a known or workable etch. Each value is the energy of its equation's right side less the left, so a large positive one is a very unfavourable step. What isn't in square brackets is a gas. Each gas is the one written molecule, though some would condense or form dimers, as those of Al and Ga do strongly. Plane-wave PAW DFT, with no zero-point terms. Learned potentials proposed the structures, r²SCAN+rVV10 converged them, and any other method is a single point on those. RPBE has no dispersion term, so can put a state that dispersion binds, as it does a large adsorbed molecule, far too high. This sort missed our check against the temperatures at which chlorosilanes and TiCl₄ begin to etch fluoride powders, which tests only an order. Over 17 cases, the energy of an atom's whole removal from one flat face in r²SCAN+rVV10 put 28 of 38 like pairs (74%) in the measured order, where the mark was 75% and chance gives 50%. Those cases rest on seven slabs, and no other ligand or sort of surface was tested. With two or more ligands on the atom, one search alone can miss a far lower form. "], "members": [{"member": "1", "note": "[Cu's share of the crystal] + H(Me₂amd) → CuCl(Me₂amd) + HCl. Its own record lists a doubt.", "r²SCAN+rVV10": 1.94, "HSE06-D3(BJ)": 2.06, "rev-vdW-DF2": 1.58, "RPBE": 0.68}, {"member": "2", "note": "[Cu's share of the crystal] + 2 H(Me₂amd) → Cu(Me₂amd)₂ + 2 HCl. Its own record lists a doubt.", "r²SCAN+rVV10": 2.61, "HSE06-D3(BJ)": 2.64, "rev-vdW-DF2": 2.34, "RPBE": 1.59}], "agreement": {"margin": 0.03, "all methods but RPBE": {"on_each_member's_sign": {"agree": 2, "disagree": 0}, "on_each_pair's_order": {"agree": 1, "disagree": 0}}, "all methods": {"on_each_member's_sign": {"agree": 2, "disagree": 0}, "on_each_pair's_order": {"agree": 1, "disagree": 0}}, "HSE06-D3(BJ) against r²SCAN+rVV10": {"on_each_member's_sign": {"agree": 2, "disagree": 0}, "on_each_pair's_order": {"agree": 1, "disagree": 0}, "mean_difference": 0.075, "mean_absolute_difference_as_percent_of_the_mean_size": 3.3, "mean_absolute_difference_in_changes_between_members_as_percent_of_their_mean_size": 13.4}, "rev-vdW-DF2 against r²SCAN+rVV10": {"on_each_member's_sign": {"agree": 2, "disagree": 0}, "on_each_pair's_order": {"agree": 1, "disagree": 0}, "mean_difference": -0.315, "mean_absolute_difference_as_percent_of_the_mean_size": 13.8, "mean_absolute_difference_in_changes_between_members_as_percent_of_their_mean_size": 13.4}, "RPBE against r²SCAN+rVV10": {"on_each_member's_sign": {"agree": 2, "disagree": 0}, "on_each_pair's_order": {"agree": 1, "disagree": 0}, "mean_difference": -1.14, "mean_absolute_difference_as_percent_of_the_mean_size": 50.1, "mean_absolute_difference_in_changes_between_members_as_percent_of_their_mean_size": 35.8}}}]}